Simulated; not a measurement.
{"formula": "Ba2YSbO6", "space_group": "Fm-3m", "property": "electric field gradients and quadrupole couplings", "method": {"name": "r²SCAN", "program": "dft", "known_error": "In our tests on 74 crystals, 83 quadrupole couplings of various elements lay typically 10% from the measured ones, and within 25% four times in five, though small ones can be far off."}, "notes": ["The gradients are for atoms at rest. Vzz is the tensor's principal value of largest size. A coupling is the size of eQVzz/h, for the isotope's tabulated quadrupole moment Q (Stone, IAEA, INDC(NDS)-0833, 2021).", "Spin–orbit coupling is left out, which can move the gradients at and beside Sb. In our tests it moved some heavy elements' by next to nothing, and Bi's in Bi₂Se₃ by over half.", "The remaining notes are on the crystal's structure and ground state.", "The gap in r²SCAN is typically 20 to 30% too narrow, by our tests."], "structure": {"cell": {"a": 8.434}, "sites": [["Ba", "8c", 0.25, 0.25, 0.25], ["Y", "4a", 0, 0, 0], ["Sb", "4b", 0.5, 0.5, 0.5], ["O", "24e", 0.2639, 0, 0]], "relaxed_in": "r²SCAN", "starting_structure": "a calculated one from the Materials Project"}, "values": {"sites": {"Ba": {"Vzz_1e21_V_per_m2": 0.0}, "Y": {"Vzz_1e21_V_per_m2": 0.0}, "Sb": {"Vzz_1e21_V_per_m2": 0.0}, "O": {"Vzz_1e21_V_per_m2": 6.52, "asymmetry": 0.0, "Vzz_axis": "along ⟨100⟩ (along its bonds to Sb and Y)", "isotope": "17O", "quadrupole_coupling_size_MHz": 4.04, "highest_NQR_line_MHz": 1.21}}}, "ground_state": {"method": "r²SCAN", "program": "dft", "energy_above_hull_meV_per_atom": 0, "magnetic_order": "none"}, "notes_on_the_results": {"notes": ["By Löwdin's projections, O's p orbital along the axis of Vzz holds 1.56 electrons, and the two across it 1.75 each on average. These counts move charge from anions to cations, so they compare only between sites with like neighbours, and to about 0.03 electron. So small an imbalance says little about the gradient."]}, "run_times": {"this_property": ["r²SCAN single point with electric field gradients (10 atoms, 7×7×7 k-mesh): 3 s on 4 vCPUs (AMD EPYC).", "r²SCAN single point (10 atoms, 7×7×7 k-mesh): 3 s on 4 vCPUs (AMD EPYC).", "Together these used 24 vCPU-seconds."]}}